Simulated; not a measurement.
{"formula": "Mn3Sn5Br16", "space_group": "Cm", "property": "electric field gradients and quadrupole couplings", "method": {"name": "r²SCAN+U+rVV10 (U = 1.7 eV on Mn)", "program": "dft", "known_error": "In our tests on 74 crystals, none a known magnet or with a U, 83 quadrupole couplings lay typically 10% from the measured ones, but small ones can be far off, and in four salts with nearly degenerate d orbitals Fe's Mössbauer splittings were mostly 1.6 to 3 times too large."}, "notes": ["The gradients are for atoms at rest. Vzz is the tensor's principal value of largest size. A coupling is the size of eQVzz/h, for the isotope's tabulated quadrupole moment Q (Stone, IAEA, INDC(NDS)-0833, 2021). A site's number counts its element's sites in the structure's order.", "Spin–orbit coupling is left out, which can move the gradients at and beside Sn. In our tests it moved some heavy elements' by next to nothing, and Bi's in Bi₂Se₃ by over half.", "The gradients are those of the magnetic state, whose order, uneven filling of the orbitals or slight distortion can give a site a gradient or an asymmetry that the structure's symmetry forbids. Where it makes a site's atoms differ, the largest is given. An NQR line leaves out the hyperfine field of that order, which would split it.", "The remaining notes are on the crystal's structure and ground state.", "In our tests on five chlorides and bromides, the gap in r²SCAN with a U was up to 1.5 eV too narrow.", "r²SCAN+U+rVV10 can choose the wrong magnetic order, or give one to a crystal that really has none."], "caution": "Some of these results are doubtful; see the notes after them.", "structure": {"cell": {"a": 14.506, "b": 8.086, "c": 13.22, "beta": 90.88}, "sites": [["Mn", "2a", 0, 0, 0], ["Mn", "4b", 0.0802, 0.2537, 0.5117], ["Sn", "2a", 0.3259, 0, 0.5103], ["Sn", "2a", 0.4994, 0, 0.255], ["Sn", "2a", 0.8409, 0, 0.745], ["Sn", "4b", 0.2502, 0.2437, 0.0098], ["Br", "2a", 0.0094, 0, 0.6217], ["Br", "2a", 0.1498, 0, 0.8803], ["Br", "2a", 0.1517, 0, 0.3973], ["Br", "2a", 0.3165, 0, 0.1676], ["Br", "2a", 0.5089, 0, 0.627], ["Br", "2a", 0.6594, 0, 0.4024], ["Br", "2a", 0.6723, 0, 0.878], ["Br", "2a", 0.8524, 0, 0.1272], ["Br", "4b", 0.0803, 0.2334, 0.1176], ["Br", "4b", 0.2314, 0.2386, 0.6324], ["Br", "4b", 0.4257, 0.2611, 0.8804], ["Br", "4b", 0.4324, 0.257, 0.3869]], "relaxed_in": "r²SCAN+U+rVV10 (U = 1.7 eV on Mn)", "starting_structure": "a calculated one from the Alexandria database"}, "values": {"sites": {"Mn1": {"Vzz_1e21_V_per_m2": 0.29, "asymmetry": 0.25, "isotope": "55Mn", "quadrupole_coupling_size_MHz": 2.31, "highest_NQR_line_MHz": 0.684}, "Mn2": {"Vzz_1e21_V_per_m2": 1.02, "asymmetry": 0.43, "isotope": "55Mn", "quadrupole_coupling_size_MHz": 8.16, "highest_NQR_line_MHz": 2.37}, "Sn1": {"Vzz_1e21_V_per_m2": -3.85, "asymmetry": 0.19}, "Sn2": {"Vzz_1e21_V_per_m2": 1.63, "asymmetry": 0.79}, "Sn3": {"Vzz_1e21_V_per_m2": -2.52, "asymmetry": 0.5}, "Sn4": {"Vzz_1e21_V_per_m2": -2.04, "asymmetry": 0.83}, "Br1": {"Vzz_1e21_V_per_m2": -20.1, "asymmetry": 0.37, "Vzz_axis": "at 82° to its shortest bond (to Mn)", "isotope": "79Br", "quadrupole_coupling_size_MHz": 150, "highest_NQR_line_MHz": 76.9}, "Br2": {"Vzz_1e21_V_per_m2": 5.18, "asymmetry": 0.02, "Vzz_axis": "at 57° to its shortest bond (to Mn)", "isotope": "79Br", "quadrupole_coupling_size_MHz": 38.7, "highest_NQR_line_MHz": 19.3}, "Br3": {"Vzz_1e21_V_per_m2": -6.59, "asymmetry": 0.01, "Vzz_axis": "at 51° to its shortest bond (to Mn)", "isotope": "79Br", "quadrupole_coupling_size_MHz": 49.2, "highest_NQR_line_MHz": 24.6}, "Br4": {"Vzz_1e21_V_per_m2": 17.3, "asymmetry": 0.47, "Vzz_axis": "at 21° to its shortest bond (to Sn)", "isotope": "79Br", "quadrupole_coupling_size_MHz": 129, "highest_NQR_line_MHz": 66.9}, "Br5": {"Vzz_1e21_V_per_m2": -5.75, "asymmetry": 0.74, "Vzz_axis": "at 60° to its shortest bond (to Mn)", "isotope": "79Br", "quadrupole_coupling_size_MHz": 42.9, "highest_NQR_line_MHz": 23.4}, "Br6": {"Vzz_1e21_V_per_m2": 4.28, "asymmetry": 0.62, "Vzz_axis": "along b", "isotope": "79Br", "quadrupole_coupling_size_MHz": 31.9, "highest_NQR_line_MHz": 16.9}, "Br7": {"Vzz_1e21_V_per_m2": -2.66, "asymmetry": 0.89, "Vzz_axis": "towards a neighbouring Sn", "isotope": "79Br", "quadrupole_coupling_size_MHz": 19.8, "highest_NQR_line_MHz": 11.1}, "Br8": {"Vzz_1e21_V_per_m2": 5.22, "asymmetry": 0.23, "Vzz_axis": "at 51° to its shortest bond (to Mn)", "isotope": "79Br", "quadrupole_coupling_size_MHz": 39.0, "highest_NQR_line_MHz": 19.7}, "Br9": {"Vzz_1e21_V_per_m2": -20.7, "asymmetry": 0.33, "Vzz_axis": "at 84° to its shortest bond (to Mn)", "isotope": "79Br", "quadrupole_coupling_size_MHz": 155, "highest_NQR_line_MHz": 78.8}, "Br10": {"Vzz_1e21_V_per_m2": -19.0, "asymmetry": 0.26, "Vzz_axis": "at 79° to its shortest bond (to Mn)", "isotope": "79Br", "quadrupole_coupling_size_MHz": 142, "highest_NQR_line_MHz": 71.9}, "Br11": {"Vzz_1e21_V_per_m2": 5.78, "asymmetry": 0.76, "Vzz_axis": "at 70° to its shortest bond (to Mn)", "isotope": "79Br", "quadrupole_coupling_size_MHz": 43.2, "highest_NQR_line_MHz": 23.6}, "Br12": {"Vzz_1e21_V_per_m2": 6.21, "asymmetry": 0.8, "Vzz_axis": "at 69° to its shortest bond (to Mn)", "isotope": "79Br", "quadrupole_coupling_size_MHz": 46.3, "highest_NQR_line_MHz": 25.5}}}, "ground_state": {"method": "r²SCAN+U+rVV10", "program": "dft", "energy_above_hull_meV_per_atom": 49, "magnetic_order": "ferrimagnetic", "kind_of_order_is_decided_in_this_method": false}, "notes_on_the_results": {"notes": ["By Löwdin's projections, Br1's p orbital along the axis of Vzz holds 1.95 electrons, and the two across it 1.79 each on average; Br10's p orbital along the axis of Vzz holds 1.93 electrons, and the two across it 1.75 each on average; Br9's p orbital along the axis of Vzz holds 1.94 electrons, and the two across it 1.75 each on average. These counts move charge from anions to cations, so they compare only between sites with like neighbours, and to about 0.03 electron. In our tests an imbalance of under 0.2 electron followed the gradient poorly.", "Where the asymmetry is near 1, Vzz's sign and axis say little.", "The remaining notes are on the crystal's structure and ground state.", "The magnetic order is undecided, since the lowest states are too close to rank with confidence."]}, "run_times": {"this_property": ["r²SCAN+U+rVV10 single point with electric field gradients (24 atoms, 72 k-points, spin-polarised): 2.4 min on 16 vCPUs (Intel Xeon).", "r²SCAN+U+rVV10 single point (24 atoms, 72 k-points, spin-polarised): 3.3 min on 16 vCPUs (Intel Xeon).", "Together these used 90 vCPU-minutes."]}}